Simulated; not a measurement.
{"formula": "KLiBeF4", "space_group": "P6_3", "property": "electric field gradients and quadrupole couplings", "method": {"name": "r²SCAN", "program": "dft", "known_error": "In our tests on 74 crystals, 83 quadrupole couplings of various elements lay typically 10% from the measured ones, and within 25% four times in five, though small ones can be far off."}, "notes": ["The gradients are for atoms at rest. Vzz is the tensor's principal value of largest size. A coupling is the size of eQVzz/h, for the isotope's tabulated quadrupole moment Q (Stone, IAEA, INDC(NDS)-0833, 2021). A site's number counts its element's sites in the structure's order.", "The remaining notes are on the crystal's structure and ground state.", "The gap of a halide in r²SCAN is typically 25 to 35% too narrow, by our tests."], "structure": {"cell": {"a": 5.016, "c": 8.602}, "sites": [["K", "2a", 0, 0, 0], ["Li", "2b", "1/3", "2/3", 0.1949], ["Be", "2b", "1/3", "2/3", 0.8028], ["F", "2b", "1/3", "2/3", 0.9832], ["F", "6c", 0.0395, 0.6654, 0.7472]], "relaxed_in": "r²SCAN", "starting_structure": "a calculated one from the Materials Project"}, "values": {"sites": {"K": {"Vzz_1e21_V_per_m2": -1.85, "asymmetry": 0.0, "isotope": "39K", "quadrupole_coupling_size_MHz": 2.7, "highest_NQR_line_MHz": 1.35}, "Li": {"Vzz_1e21_V_per_m2": 0.054, "asymmetry": 0.0, "Vzz_axis": "along c (towards a neighbouring F)", "isotope": "7Li", "quadrupole_coupling_size_MHz": 0.052, "highest_NQR_line_MHz": 0.026}, "Be": {"Vzz_1e21_V_per_m2": 0.051, "asymmetry": 0.0, "isotope": "9Be", "quadrupole_coupling_size_MHz": 0.065, "highest_NQR_line_MHz": 0.032}, "F1": {"Vzz_1e21_V_per_m2": 5.58, "asymmetry": 0.0}, "F2": {"Vzz_1e21_V_per_m2": 5.34, "asymmetry": 0.09}}}, "ground_state": {"method": "r²SCAN", "program": "dft", "energy_above_hull_meV_per_atom": 0, "magnetic_order": "none"}, "run_times": {"this_property": ["r²SCAN single point with electric field gradients (14 atoms, 320 k-points): 10 s on 4 vCPUs (AMD EPYC)."]}}